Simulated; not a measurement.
{"material": "amorphous Ge₆Te₈₃Se₁₁", "nominal_atomic_percent": {"Ge": 6.0, "Se": 11.0, "Te": 83.0}, "how_its_cells_were_made": "A learned potential (a NEP) cooled 6 melts of about 100 atoms (starting temperature 1200 K) at 0.7 K/ps, under 0.3 GPa, and another, PET-MAD, annealed them. VASP, in r²SCAN+rVV10 without spin, then relaxed each glass's atoms and volume at 0 K. The melts were cooled under a load, which was chosen to bring six trial glasses near their measured densities. So fast a quench leaves more disorder than a real glass has, and the composition may really crystallise or unmix.", "cell": "Number 3 of 6. One cell's values scatter about the glass's.", "atoms_in_the_cell": {"Ge": 6, "Se": 11, "Te": 83}, "structure": {"method": "A learned potential's quench, last relaxed in r²SCAN+rVV10 by our DFT code.", "cubic_cell_side_angstrom": 15.217, "positions_angstrom": {"Ge": [[4.3, 5.5, 13.12], [12.03, 1.97, 12.02], [14.52, 14.9, 1.28], [2.77, 8.55, 10.98], [0.32, 11.36, 10.39], [3.33, 11.81, 12.45]], "Se": [[2.12, 13.51, 5.17], [0.48, 9.14, 11.28], [2.74, 14.92, 6.95], [6.99, 1.47, 13.22], [8.09, 9.17, 3.9], [15.2, 5.38, 15.05], [1.31, 12.94, 11.88], [12.33, 2.77, 14.26], [4.19, 10.42, 10.72], [2.86, 7.44, 13.08], [1.17, 11.69, 8.22]], "Te": [[11.79, 9.79, 3.7], [1.63, 10.37, 4.25], [0.76, 4.42, 3.71], [8.64, 7.08, 9.08], [6.97, 9.82, 6.01], [12.8, 14.35, 14.1], [1.09, 3.14, 9.95], [6.35, 13.21, 8.3], [8.79, 6.32, 2.08], [7.02, 2.31, 2.1], [14.29, 8.58, 7.29], [14.23, 0.46, 12.0], [8.82, 4.15, 3.96], [7.43, 8.2, 11.41], [0.6, 14.88, 8.4], [11.53, 3.34, 3.22], [2.99, 0.94, 2.15], [12.99, 11.96, 10.32], [8.67, 4.26, 8.94], [6.4, 13.56, 0.61], [7.94, 12.47, 10.54], [2.01, 4.31, 1.05], [15.08, 2.2, 7.58], [8.17, 13.19, 3.66], [6.52, 10.16, 13.95], [14.4, 2.46, 2.41], [6.04, 5.02, 11.18], [14.93, 3.15, 13.63], [4.85, 2.46, 4.13], [4.21, 3.28, 8.4], [9.25, 10.5, 9.15], [11.8, 7.9, 8.32], [14.44, 5.61, 6.77], [3.19, 12.49, 1.34], [1.61, 14.82, 15.15], [5.14, 13.71, 12.48], [3.27, 6.97, 9.01], [13.61, 12.62, 2.67], [12.8, 11.72, 13.17], [10.85, 0.57, 2.43], [0.68, 8.14, 2.86], [3.49, 6.71, 1.33], [11.07, 12.91, 1.34], [0.61, 0.27, 3.91], [10.74, 11.0, 6.73], [5.83, 0.48, 5.9], [6.64, 3.87, 7.05], [14.87, 9.26, 0.55], [9.59, 13.54, 6.0], [9.14, 1.44, 5.88], [13.24, 5.81, 11.93], [12.19, 8.25, 11.03], [9.38, 1.55, 0.21], [6.56, 7.06, 6.66], [8.89, 13.89, 14.59], [11.93, 2.1, 6.05], [10.74, 9.36, 1.17], [4.34, 10.35, 2.96], [3.03, 10.42, 14.66], [5.44, 2.2, 10.72], [5.49, 13.31, 4.53], [9.29, 7.03, 13.16], [4.4, 14.43, 9.91], [5.38, 1.06, 15.16], [11.98, 1.0, 8.68], [5.24, 6.6, 4.2], [2.5, 8.78, 6.76], [13.21, 6.04, 4.31], [9.2, 0.95, 8.9], [7.04, 10.42, 1.57], [10.34, 5.01, 0.21], [0.56, 5.82, 10.15], [12.21, 3.76, 10.14], [8.12, 4.51, 13.25], [2.92, 3.31, 13.39], [9.06, 11.09, 13.37], [13.77, 11.52, 7.31], [10.89, 7.44, 4.98], [2.78, 6.32, 5.46], [13.02, 14.62, 4.65], [12.65, 7.52, 0.34], [5.79, 5.76, 0.01], [9.99, 0.43, 11.72]]}}, "density": {"method": "The volume that VASP's r²SCAN+rVV10 gave after the learned potential's quench.", "known_error": "It was about 4% under the measured density in 32 chalcogenide glasses and films.", "g_per_cm3": 5.61}, "thermal_conductivity": {"method": "Calculated by the harmonic theory of Allen and Feldman, in r²SCAN+rVV10 without spin, by our plane-wave PAW DFT code. That relaxed the cell's atoms again at its volume, to 0.003 eV/Å, and found its force constants by perturbation theory, at 300 eV and Γ. They were interpolated to 4×4×4 wavevectors. The long-ranged forces of the Born charges are left out in this cell, where the filled and empty levels at that k-point, which may be a defect's, lie within 0.5 eV, and the levels there are smeared by 0.05 eV. A mode's diffusivity sums its couplings to the others by the heat flux, and we gave that sum's delta function a Gaussian's standard deviation of 0.26 meV, which is four spacings of the lower half of the modes. The modes have Bose–Einstein statistics, and the structure is frozen at every temperature. Anharmonicity, the long free paths of sound waves, any electrons' heat and a film's interfaces are left out.", "known_error": "It usually reads low, and it failed its check on changes. For about 35 chalcogenide glasses and films at room temperature, it gave a median of about 0.75 of the measured value, and 0.6 to 1.15 for eight in ten. Most bulk selenides read about 0.7, as did Ge₂Sb₂Te₅, the best-measured film, while one laboratory's films and two Te-rich glasses mostly read high. It followed the changes among bulk Ge–Ga–Se glasses, but among like tellurides it did worse than assuming none. Other temperatures are unchecked, and many such glasses soften or crystallise below 600 K.", "cautions": ["Some of these results are doubtful; see the notes after them."], "at_300_k_w_per_m_k": 0.148, "along_x_y_and_z_at_300_k_w_per_m_k": [0.15, 0.146, 0.147], "by_temperature_w_per_m_k": {"100 K": 0.141, "150 K": 0.145, "200 K": 0.147, "250 K": 0.148, "300 K": 0.148, "400 K": 0.148, "500 K": 0.149, "600 K": 0.149}, "notes_on_the_results": {"cautions": ["In this cell, some interpolated modes away from Γ are imaginary, and are left out."]}}, "run_times": ["r²SCAN+rVV10 relaxation, perturbation theory and Allen–Feldman sums in our DFT code (100 atoms): 4,006 s on 16 vCPUs (AMD EPYC)."]}